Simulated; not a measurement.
{"formula": "Y3In3HfSe8", "space_group": "R-3m", "property": "refractive index and optical absorption", "method": {"name": "r²SCAN+rVV10 by independent particles, moved to HSE06's gap, without excitons, local fields, phonons or spin–orbit coupling", "program": "dft", "known_error": "In our tests on 54 crystals with direct gaps over 1.2 eV, it missed the refractive index measured below the gap by 3% on average, while Abbe numbers were about a quarter too high, and absorption near the edge was often only half the measured."}, "notes": ["Coordinates of k are in the reciprocal axes of the conventional cell."], "caution": "Some of these results are doubtful; see the notes after them.", "values": {"refractive_index_at_long_wavelengths": 2.89, "electronic_permittivity": 8.37, "refractive_index_at_589_nm": 3.43, "refractive_index_at_589_nm_by_polarisation": {"across c": 3.22, "along c": 3.82}, "birefringence_at_long_wavelengths": 0.226, "birefringence_at_589_nm": 0.595, "abbe_number": null, "onset_of_direct_absorption_at_1_per_μm_eV": 1.8, "onset_above_band_gap_eV": 1.18, "onset_of_direct_absorption_at_10_per_μm_eV": 2.3, "direct_absorption_at_589_nm_per_μm": 5.3, "efficiency_of_an_ideal_solar_cell_0.5_μm_thick_by_direct_absorption_percent": 7.6}, "structure": {"cell": {"a": 8.061, "c": 23.005}, "sites": [["Y", "9d", 0.5, 0, 0.5], ["In", "9e", 0.5, 0, 0], ["Hf", "3b", 0, 0, 0.5], ["Se", "6c", 0, 0, 0.2371], ["Se", "18h", 0.1578, 0.8422, 0.5682]], "relaxed_in": "r²SCAN+rVV10", "starting_structure": "a calculated one from the Alexandria database"}, "ground_state": {"method": "r²SCAN+rVV10", "program": "dft", "energy_above_hull_meV_per_atom": 38, "magnetic_order": "none"}, "notes_on_the_results": {"notes": ["Every transition is moved up by 0.31 eV, which makes the least direct gap 0.63 eV, as in HSE06. That is also its band gap.", "The transition across r²SCAN+rVV10's least direct gap, at the zone-boundary point k = (0, 0, 1.5), is weak: its Kane energy 2|p|²/m is 0.02 eV, as a mean over polarisations (0.00 across c and 0.06 along c). The first transition at that point whose mean Kane energy is 1 eV or more lies 1.21 eV higher.", "Direct absorption that is under 1 per μm, but can still matter in a thick piece, begins at the least direct gap of 0.63 eV.", "Some polarisation reaches 1 per μm at 1.67 eV, and at 1.82 eV all of them do, a spread of 0.15 eV. By axis, it is first reached at 1.67 eV across c and 1.82 eV along c.", "Up to 8 eV, the mean ε₂, smoothed by 0.1 eV, has peaks of 12 at 3.6 eV and 12 at 5.0 eV.", "Light of 589 nm lies above the direct gap, so the index there is the real part of a complex one, which we haven't tested and which can change fast with the wavelength. The mean index rises by 0.1254 from 656 to 486 nm, for an Abbe number of 19.4, which doesn't count, since the crystal absorbs at or near those wavelengths.", "Sunlight (AM1.5G) offers 61.4 mA/cm² above the band gap of 0.63 eV, of which a film 500 nm thick on a mirror, with no reflection at its front, absorbs 24.9. With only the radiative loss of a perfect absorber with that gap, a film's efficiency would be 7.6%.", "The onsets share the error of HSE06's gap. In our tests on 27 semiconductors to which it gave under 1 eV, HSE06 missed the measured gap by 0.2 eV on average.", "The remaining notes are on the crystal's structure and ground state.", "In r²SCAN+rVV10, a gap as narrow as this crystal's is often half the real one, or less."]}, "run_times": {"this_property": ["HSE06 single point (15 atoms, 50 k-points): 38 s on 16 vCPUs (AMD EPYC).", "r²SCAN+rVV10 single point with independent-particle optics, 2 runs (15 atoms, 108 k-points): 65 s (1 k-point for the optics, 40 empty bands) and 43 min (97 empty bands, k·p interpolation between the k-points) on 4 vCPUs (AMD EPYC).", "Together these used 3.1 vCPU-hours."]}}